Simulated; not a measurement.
{"formula": "LiBiI4", "space_group": "P2/m", "property": "refractive index and optical absorption", "method": {"name": "r²SCAN with spin–orbit coupling, by independent particles, with the shift that would give HSE06's gap without the coupling, and without excitons, local fields or phonons", "program": "dft", "known_error": "In our tests it missed 15 measured gaps of compounds of Tl, Pb or Bi by 0.4 eV on average, mostly too low, and eight refractive indices were 4% too high."}, "notes": ["Each transition is smeared by 0.1 eV, which limits how well an onset is placed.", "Local fields would lower the index and the absorption most for light polarised perpendicular to its layers. In our tests on four layered semiconductors, that index less the one within the layers was 0.2 to 0.6 too high, so a large birefringence may be half the real one, and a small one many times too small or of the wrong sign.", "The remaining notes are on the crystal's structure and ground state.", "Without spin–orbit coupling, the gap in r²SCAN+rVV10 of a compound of Pb, Bi or Po can be far wider than the real one, as it is in PbTe and Bi₂Te₃.", "With spin–orbit coupling a gap in r²SCAN+rVV10 is usually too narrow, so it needn't be nearer the real one than the gap without."], "values": {"refractive_index_at_long_wavelengths": 2.59, "electronic_permittivity": 6.71, "refractive_index_at_589_nm": 3.24, "refractive_index_at_589_nm_by_polarisation": {"at 45° from c": 3.0, "at 26° from a": 3.36, "along b": 3.36}, "birefringence_at_long_wavelengths": 0.145, "birefringence_at_589_nm": 0.362, "abbe_number": null, "onset_of_direct_absorption_at_1_per_μm_eV": 1.84, "onset_above_band_gap_eV": 0.16, "onset_of_direct_absorption_at_10_per_μm_eV": 2.14, "direct_absorption_at_589_nm_per_μm": 8.7, "efficiency_of_an_ideal_solar_cell_0.5_μm_thick_by_direct_absorption_percent": 24.1}, "structure": {"cell": {"a": 7.456, "b": 4.317, "c": 7.37, "beta": 108.92}, "sites": [["Li", "1a", 0, 0, 0], ["Bi", "1e", 0.5, 0.5, 0], ["I", "2m", 0.2461, 0, 0.7364], ["I", "2n", 0.2361, 0.5, 0.242]], "relaxed_in": "r²SCAN+rVV10", "starting_structure": "a calculated one from the Alexandria database"}, "ground_state": {"method": "r²SCAN+rVV10", "program": "dft", "energy_above_hull_meV_per_atom": 18, "magnetic_order": "none"}, "notes_on_the_results": {"notes": ["Every transition is moved up by 0.41 eV, which without the coupling would make the least direct gap 2.67 eV, as in HSE06. The coupling narrows r²SCAN's least direct gap by 0.92 eV, to 1.35 eV, which the shift makes 1.76 eV. It narrows r²SCAN's band gap by 0.75 eV, and the same change turns the 2.43 eV in HSE06 into 1.68 eV.", "The polarisations' onsets lie close together: their spread, from where one reaches 1 per μm to where all do, is 0.06 eV.", "Up to 9 eV, the mean ε₂, smoothed by 0.1 eV, has peaks of 7.3 at 3.0 eV, 6.6 at 3.7 eV, 6.8 at 4.5 eV and 6.5 at 7.7 eV.", "Light of 589 nm lies above the direct gap, so the index there is the real part of a complex one, which we haven't tested and which can change fast with the wavelength. The mean index doesn't rise from 656 nm to 486, where it is 3.16 and 3.04, so it has no Abbe number.", "Sunlight (AM1.5G) offers 23.0 mA/cm² above the band gap of 1.68 eV, of which a film 500 nm thick on a mirror, with no reflection at its front, absorbs 19.0 by direct transitions. With only the radiative loss of a perfect absorber with that gap, a film's efficiency would be 24.1%.", "Without the coupling, by the same functional and shift, absorption would reach 1 per μm at 2.76 eV, which is 0.33 eV above its band gap of 2.43 eV; the spread between polarisations would be 0.15 eV; the index at 589 nm would be 2.71; a film's efficiency would be 7.0%.", "The remaining notes are on the crystal's structure and ground state.", "The crystal lies 18 meV per atom above another structure of this formula, one from our own calculations in space group P2/c."]}, "run_times": {"this_property": ["r²SCAN single point, 2 runs (6 atoms): 6 s (48 k-points) and 10 s (168 k-points) on 4 vCPUs (AMD EPYC).", "r²SCAN single point with band energies, 3 runs (6 atoms, 48 k-points): from 6 s (bands at 20 k-points) to 13 s (bands at 58 k-points) on 4 vCPUs (AMD EPYC), summing to 32 s.", "HSE06 single point with band energies (6 atoms, 48 k-points, bands at 9 k-points): 20 s on 16 vCPUs (AMD EPYC).", "r²SCAN+SOC single point with band energies (6 atoms, 48 k-points, with a search for the band edges over many further k-points): 8 s on 16 vCPUs (AMD EPYC).", "r²SCAN+SOC single point with independent-particle optics (6 atoms, 80 k-points, 2,160-point k-mesh for the optics, 164 bands): 5.1 min on 16 vCPUs (AMD EPYC).", "r²SCAN single point with independent-particle optics (6 atoms, 80 k-points, 2,160-point k-mesh for the optics, 82 bands): 40 s on 16 vCPUs (AMD EPYC).", "r²SCAN single point with independent-particle optics (6 atoms, 80 k-points, 82 bands, k·p interpolation between the k-points): 37 s on 4 vCPUs (AMD EPYC).", "Together these used 1.8 vCPU-hours."]}}